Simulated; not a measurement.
{"formula": "C19H18OS", "space_group": "P-1", "property": "effective masses", "method": {"name": "r²SCAN+rVV10 without spin–orbit coupling or phonons, as the bare bands' conductivity masses, averaged over each edge's carriers at 300 K", "program": "The DFT code and BoltzTraP2 26.3.1"}, "notes": ["A carrier's mass is the harmonic mean over directions.", "The distance to the next band is the least at one k-point, among the states within 0.1 eV of the edge.", "Coordinates of k are in the reciprocal axes of the conventional cell.", "The remaining notes are on the crystal's structure and ground state.", "In a crystal of molecules, the gap in r²SCAN+rVV10 was typically 35 to 45% narrower than by G₀W₀ in our tests."], "values": {"electron_mass_mₑ": 4.5, "electron_masses_by_direction_mₑ": {"at 18° from [11−1]": 2.2, "at 7° from [111]": 6.1, "at 26° from [1−10]": 21}, "electron_density_of_states_mass_mₑ": 6.5, "effective_density_of_conduction_states_at_300_K_per_cm3": 4.2e+20, "conduction_bottom_at": "near k = (−0.17, 0.22, 0.36)", "distance_to_the_next_conduction_band_eV": 0.01, "hole_mass_mₑ": 3.9, "hole_masses_by_direction_mₑ": {"along [110]": 1.7, "at 33° from a": 7.5, "at 18° from the normal to the ab plane": 21}, "hole_density_of_states_mass_mₑ": 4.8, "effective_density_of_valence_states_at_300_K_per_cm3": 2.6e+20, "valence_top_at": "zone-boundary point k = (0, 0.5, −0.5)", "distance_to_the_next_valence_band_eV": 0.07}, "structure": {"cell": {"a": 5.493, "b": 10.176, "c": 13.783, "alpha": 109.77, "beta": 96.11, "gamma": 91.31}, "sites": [["C", "2i", 0.009, 0.1058, 0.4056], ["C", "2i", 0.0703, 0.0022, 0.6843], ["C", "2i", 0.1603, 0.3949, 0.5655], ["C", "2i", 0.1926, 0.1869, 0.3813], ["C", "2i", 0.2154, 0.1223, 0.2774], ["C", "2i", 0.2289, 0.2431, 0.7915], ["C", "2i", 0.2286, 0.7323, 0.0077], ["C", "2i", 0.2478, 0.1192, 0.7087], ["C", "2i", 0.2475, 0.5234, 0.2325], ["C", "2i", 0.2691, 0.1172, 0.1007], ["C", "2i", 0.2806, 0.7347, 0.8286], ["C", "2i", 0.3588, 0.1559, 0.2062], ["C", "2i", 0.371, 0.7714, 0.9335], ["C", "2i", 0.3934, 0.3571, 0.8107], ["C", "2i", 0.4021, 0.1529, 0.0324], ["C", "2i", 0.3959, 0.774, 0.3311], ["C", "2i", 0.4119, 0.7704, 0.7596], ["C", "2i", 0.4402, 0.1118, 0.6481], ["C", "2i", 0.4178, 0.6484, 0.2504], ["H", "2i", -0.0264, 0.4054, 0.5342], ["H", "2i", 0.0551, 0.8762, 0.5201], ["H", "2i", 0.0324, 0.7195, 0.981], ["H", "2i", 0.0806, 0.2504, 0.8386], ["H", "2i", 0.0561, 0.5491, 0.2242], ["H", "2i", 0.0921, 0.06, 0.0736], ["H", "2i", 0.1013, 0.68, 0.8007], ["H", "2i", 0.1616, 0.3224, 0.6082], ["H", "2i", 0.2394, 0.4965, 0.6182], ["H", "2i", 0.2843, 0.6336, 0.016], ["H", "2i", 0.2598, 0.8113, 0.0853], ["H", "2i", 0.2724, 0.4859, 0.2985], ["H", "2i", 0.2482, 0.7812, 0.3786], ["H", "2i", 0.2801, 0.437, 0.1633], ["H", "2i", 0.3307, 0.1199, 0.9507], ["H", "2i", 0.3322, 0.7456, 0.6796], ["H", "2i", 0.3733, 0.4536, 0.8737], ["H", "2i", 0.4624, 0.0149, 0.586], ["O", "2i", 0.0548, 0.0067, 0.2378], ["S", "2i", 0.3558, 0.3399, 0.4637]], "relaxed_in": "r²SCAN+rVV10", "starting_structure": "a measured one from the Crystallography Open Database"}, "ground_state": {"method": "r²SCAN+rVV10", "program": "dft", "energy_above_hull_meV_per_atom": 150, "magnetic_order": "none"}, "notes_on_the_results": {"notes": ["The remaining notes are on the crystal's structure and ground state.", "Its volume ends 8% smaller than in the measured structure from which it began. The calculation leaves out thermal and zero-point expansion."], "on_the_method": {"known_error": "We have no test on crystals of molecules or on bands as narrow as its electrons' and holes', whose masses depend strongly on the functional, and whose real carriers often hop as small polarons."}}, "run_times": {"this_property": ["r²SCAN+rVV10 single point with band energies, 6 runs (78 atoms, 16 k-points): from 22 s (bands at 2 k-points) to 1.9 min (bands at 303 k-points) on 16 vCPUs, summing to 7.3 min.", "BoltzTraP2, band interpolation and Boltzmann transport (78 atoms, 4 bands, 577 irreducible k-points): 5 s on 4 vCPUs (AMD EPYC).", "Together these used 1.9 vCPU-hours."]}}